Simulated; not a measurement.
{"fragment": "Cl", "formula": "Cl", "covered_by": "N*, 4 in the cell, or 3.9 a nm²", "face": "Ir(111)", "about": "Part of a network of reactions for the thermal atomic layer deposition of Ir on itself. The slab was cut from the crystal at rev-vdW-DF2's lattice (a = 3.859 Å), and is 11.1 Å thick, with its lowest 67% of atoms held. In rev-vdW-DF2's tests of this slab with Cl, CO and an adatom, a finer k-mesh than the energies' moved an energy of adsorption by up to 0.02 eV (1.0%), a wider cell (where the site was the same) by 0.05 eV (2.3%), and more held layers by 0.06 eV (2.9%), where the percentages are of those energies' mean size.", "method": "Plane-wave PAW DFT in our DFT code. rev-vdW-DF2 made the structures and vibrations, from starts that learned potentials proposed, and r²SCAN+rVV10, optB88-vdW and RPBE are single points on those structures. optB88-vdW is close kin to rev-vdW-DF2, so their agreement shows little. RPBE has no dispersion, so it binds large fragments too weakly, to the slab and to each other. A star marks what is adsorbed. Energies are electronic, with no zero-point energy unless they say so. PET-MAD ran with D3 dispersion. The slab is Ir96, with its lowest 64 atoms held, in a cell of 1.03 nm² by 27.5 Å, with a dipole correction. Its k-mesh is 2×2 shifted for structures and 3×3 shifted for energies, which are extrapolated from a Gaussian smearing of 0.2 eV. Each energy had a search for lower electronic states. rev-vdW-DF2's also tested for a magnet, and the other methods have spin only where it found one. In a bond or a structure the slab's atoms are marked (s) and the layer's (l), and z is from the slab's highest atom under the layer alone. Atoms count as bonded within 1.22 times the sum of their covalent radii plus 0.1 Å, and hollows of different stacking aren't told apart. Wavenumbers are with the slab held still, so by the reduced mass the stretch of a bond to one of its atoms is too low, by up to about half where that atom is much the lighter. The layer is held still too, so the stretch of a heavy atom's bond to one of its light atoms can be several times too low. The layer's copies are spectators, and whatever the equation names is added to them. Every structure has that same count, which stay whole on the slab but are arranged anew, and its energy is taken against the layer alone, as its own search arranged it, which needn't be the lowest way. What is added can squeeze the spectators into the rest of a small cell, which can cost more than on a wide face at this coverage. Only a metal atom that is added, bare or in a complex, may bond to spectators, and not if one of its ligands is their like. Any other bond to one counts as another species, and so as another step. Whether such a layer would form, or last at a process's temperature, isn't tested here.", "the_layer_alone_in_rev-vdW-DF2": {"copies_by_their_bonds": {"N to 3 Ir": 4}}, "known_errors": ["Against 9 binding energies of H, O and small molecules on Ru, Rh and Ir, derived from measurements, the mean absolute error was 0.33 eV (29% of the mean size) in rev-vdW-DF2, 0.49 (43%) in r²SCAN+rVV10, 0.33 (29%) in optB88-vdW and 0.29 (25%) in RPBE. In rev-vdW-DF2, all of them were too strong. RPBE's error is mostly that of NH₃ and two alkanes, which it binds too weakly or not at all. In rev-vdW-DF2, 7 differences between them of over 0.2 eV (0.61 on average) were 25% off, and 100% had the right sign. So rev-vdW-DF2 missed our pass mark (0.2 eV and 25%, with differences under 50% off and 85% right in sign). Trends between faces are barely tested. No measured case had a halogen, a precursor or a large ligand, or was on Mo or a compound.", "That check is of clean faces. Among spectators only two values were checked, water's binding among O on Ru and CO's barrier to burning among O on Rh (with 0.44 of a layer, against the measured 0.5), and the mean absolute error was 0.18 eV (20% of the mean size) in rev-vdW-DF2, 0.33 (37%) in r²SCAN+rVV10, 0.18 (21%) in optB88-vdW and 0.27 (30%) in RPBE. These are too few for a pass.", "A lower arrangement may exist. A fragment that is no step's reactant has seldom had such a start.", "Of 161 random states and tops on covered faces, a search twice as long from another seed found one lower by over 0.1 eV for 29 (18%), by 1.12 eV at most, and only a higher one for 25. It found one for 1 of the 2 that had none.", "In 14 random cases with no spin in the narrower cells, VASP's r²SCAN+rVV10 gave the saddles' heights over their two ends within 0.008 eV of this program's on average (1.0% of their mean size), and 0.04 eV at worst."], "search": "The learned potential PET-MAD relaxed 72 starts, and then 32 changes to the lowest. Some were set aside, as it bonded to a spectator (2 starts). Another learned potential relaxed the lowest again. DFT relaxed 5 of the proposed structures.", "reaction": "Cl(g) → Cl*", "its_energy_eV": {"covered": {"rev-vdW-DF2": -2.87, "r²SCAN+rVV10": -3.03, "optB88-vdW": -2.79, "RPBE": -2.23, "range": "0.80 eV, 29% of their mean size (0.24 eV without RPBE)", "signs": "agree"}, "clean": {"rev-vdW-DF2": -3.22, "r²SCAN+rVV10": -3.4, "optB88-vdW": -3.12, "RPBE": -2.56}}, "rise_from_the_clean_face_eV": {"rev-vdW-DF2": 0.35, "r²SCAN+rVV10": 0.37, "optB88-vdW": 0.33, "RPBE": 0.34, "range": "0.04 eV, 12% of their mean size (0.04 eV without RPBE)", "signs": "agree"}, "in_rev-vdW-DF2": {"bonded": "Cl to 3 Ir", "bonded_on_the_clean_face": "Cl to 3 Ir", "bonds_to_the_slab_Å": {"Cl1–Ir(s)": [2.51, 2.52, 2.54]}, "bader_charge_e": -0.31, "work_function_eV": {"the_layer_alone": 5.93, "with_it": 5.79}, "wavenumbers_cm-1": "98 107 218", "to_the_nearest_spectators_Å": ["Cl1–N(l) 4.20", "Cl1–N(l) 4.23", "Cl1–N(l) 4.23"], "structure_Å": "Cl1 0.00 0.00 1.88; Ir(s) 0.05 -1.58 -0.07; Ir(s) -1.39 0.78 -0.08; Ir(s) 1.37 0.84 -0.09; N(l) -2.71 -3.12 1.11; N(l) 4.09 -0.77 1.09; N(l) -1.24 3.98 1.14"}, "run_times": ["a search for a fragment's layers with the learned potential PET-MAD (116 atoms): 1,474 s on 16 vCPUs (AMD EPYC).", "anneals by molecular dynamics, and relaxations with a learned potential, and not DFT (100 atoms): 90 s on one shared H100.", "relaxations with a learned potential, and not DFT, 2 runs (100 to 101 atoms): 1 to 2 s each on one shared H100.", "rev-vdW-DF2 relaxation of a slab in our DFT code, 9 runs (100 to 101 atoms): 60 to 325 s each on 16 vCPUs (AMD EPYC, Intel Xeon).", "rev-vdW-DF2 single point on a slab in our DFT code, with a search for lower electronic states, 4 runs (100 to 101 atoms): 98 to 529 s each on 16 vCPUs (AMD EPYC, Intel Xeon).", "a search for a fragment's poses with the learned potential PET-MAD (97 atoms): 55 s on 16 vCPUs (AMD EPYC).", "a search for a fragment's poses among spectators with the learned potential PET-MAD (101 atoms): 187 s on 16 vCPUs (Intel Xeon).", "r²SCAN+rVV10 single point on a slab in our DFT code, with a search for lower electronic states, 2 runs (100 to 101 atoms): 194 to 258 s each on 16 vCPUs (AMD EPYC).", "optB88-vdW single point on a slab in our DFT code, with a search for lower electronic states, 2 runs (100 to 101 atoms): 56 to 83 s each on 16 vCPUs (AMD EPYC).", "RPBE single point on a slab in our DFT code, with a search for lower electronic states, 2 runs (100 to 101 atoms): 61 to 70 s each on 16 vCPUs (AMD EPYC).", "rev-vdW-DF2 force constants of an adsorbate by finite differences in our DFT code (101 atoms): 197 s on 16 vCPUs (Intel Xeon)."]}